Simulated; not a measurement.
{"formula": "Y4In2O", "space_group": "P2_1/m", "property": "orbital make-up of the electronic states", "method": {"name": "r²SCAN, with Löwdin's projections of the states", "program": "our DFT code", "known_error": "In our tests on 61 crystals, our DFT code and VASP agreed within 0.05 eV on a centre and 1 point on a share nine times in ten, but another choice of orbitals often changes a share by 10 to 60% of itself, and typically moves a centre by 0.1 eV, or by 0.3 for an early metal's d and 0.7 for a metal's p."}, "notes": ["Our DFT code projects the states on free atoms' orbitals, made orthogonal by Löwdin's method, and our own script averages over energy, so counts and shares are approximate.", "A shell's centre is the mean energy of the middle 80% of its filled states, over all its element's atoms, and its marks are the means around their 10% and 90% points. Its count includes its share of the bonds, so a formally empty shell has one too.", "What a shell has below the lowest energy that is counted, as in the 2s bands of N, O and F, is left out, so its count can be short.", "Energies are from the Fermi level, and states are counted down to −12 eV, or −17 for In 5s. A shell may have gaps between its marks, so its centre is a mean and needn't be a level. Weight in a distant band can pull a mark far out, and the centre too.", "Densities of states are of both spins, and are converged to about 5%, except beside narrow peaks and in dips. Those at the Fermi level are averaged over about 0.1 eV, so beside a steep edge they take in its tail.", "The rest of the states lies in shells that aren't named, such as most elements' outer s, or in no orbital, as between the atoms. Most metals' empty p shells aren't projected on, so their neighbours' counts and shares take in part of that weight.", "The d shell of Y is wide enough to take in part of the neighbours' states, so its weight in the filled states and at the Fermi level can be too high.", "These states are calculated without spin–orbit coupling, which would split In 5p."], "caution": "The crystal's structure or ground state is in some doubt; see the notes after the results.", "values": {"filled_shells": {"Y 4d": {"electrons_per_atom": 1.7, "centre_eV": -1.96, "lower_mark_eV": -5.8, "upper_mark_eV": -0.3}, "In 5s": {"electrons_per_atom": 1.2, "centre_eV": -5.43, "lower_mark_eV": -6.4, "upper_mark_eV": -3.9}, "In 5p": {"electrons_per_atom": 2.7, "centre_eV": -1.33, "lower_mark_eV": -2.8, "upper_mark_eV": -0.4}, "O 2p": {"electrons_per_atom": 4.8, "centre_eV": -5.83, "lower_mark_eV": -6.2, "upper_mark_eV": -5.0}}, "states_at_the_fermi_level_per_eV_per_atom": 0.33, "mean_states_per_eV_per_atom_in_ranges_from_the_fermi_level": {"−1.5 to 0 eV": 0.74, "−0.3 to 0 eV": 0.5, "0 to 0.3 eV": 0.3, "0 to 1.5 eV": 0.68}, "shares_at_the_fermi_level_percent": {"Y 4d": 65, "In 5p": 26, "O 2p": 1, "In 5s": 1, "the rest": 7}, "states_at_the_fermi_level_per_eV_per_atom_of_its_element": {"Y 4d": 0.37, "In 5s": 0.01, "In 5p": 0.3, "O 2p": 0.027}}, "structure": {"cell": {"a": 6.37, "b": 6.851, "c": 9.068, "beta": 110.67}, "sites": [["Y", "2e", 0.0807, 0.25, 0.3513], ["Y", "2e", 0.1311, 0.25, 0.9497], ["Y", "4f", 0.464, 0.5024, 0.7236], ["In", "2e", 0.6926, 0.25, 0.0268], ["In", "2e", 0.8115, 0.25, 0.5873], ["O", "2e", 0.2984, 0.25, 0.208]], "relaxed_in": "r²SCAN", "starting_structure": "a calculated one from the Alexandria database"}, "ground_state": {"method": "r²SCAN", "program": "our DFT code", "energy_above_hull_meV_per_atom": 40, "magnetic_order": "ferromagnetic"}, "notes_on_the_results": {"notes": ["Within 1.5 eV of the Fermi level the density of states, per eV and atom and averaged over about 0.1 eV, is highest (1.15) at −0.60 eV. It stays above half of that from −1.38 to −0.18 eV. Within 1.5 eV of the Fermi level it is lowest (0.29) at +0.15 eV.", "The remaining notes are on the crystal's structure and ground state.", "DFT often gives a metal weak moments that the real one lacks, so this one's may not be real."]}, "run_times": {"this_property": ["Our DFT code, r²SCAN single point with density of states (14 atoms, 150 k-points, 880-point k-mesh for the density of states, spin-polarised): 2.4 min on 16 vCPUs (AMD EPYC)."]}}